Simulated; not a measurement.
{"fragment": "AlHBr2", "formula": "AlHBr2", "face": "W(110)", "about": "Part of a network of reactions for the thermal atomic layer deposition of W on itself. The slab was cut from the crystal at rev-vdW-DF2's lattice (a = 3.172 Å), and is 6.7 Å thick, with its lowest 50% of atoms held. In rev-vdW-DF2's tests of this slab with Cl, CO and an adatom, a finer k-mesh than the energies' moved an energy of adsorption by up to 0.04 eV (2.1%), a wider cell (where the site was the same) by 0.010 eV (0.5%), and more held layers by 0.02 eV (0.8%), where the percentages are of those energies' mean size.", "method": "Plane-wave PAW DFT. rev-vdW-DF2 made the structures and vibrations, from starts that learned potentials proposed, and r²SCAN+rVV10, optB88-vdW and RPBE are single points on those structures. optB88-vdW is close kin to rev-vdW-DF2, so their agreement shows little, and RPBE has no dispersion, so it binds large fragments too weakly. A star marks what is adsorbed. Each fragment is alone in its cell on a clean face, where a film that grows is crowded and rough. Energies are electronic, with no zero-point energy unless they say so. The slab is W64, with its lowest 32 atoms held, in a cell of 1.14 nm² by 25 Å, with a dipole correction. Its k-mesh is 3×3 for structures and 3×3 for energies, which are extrapolated from a Gaussian smearing of 0.2 eV. Each energy had a search for lower electronic states. rev-vdW-DF2's also tested for a magnet, and the other methods have spin only where it found one. Free molecules and solids were relaxed in rev-vdW-DF2 too, in cells and meshes of their own, and each method has one cutoff for them and the slab. Atoms count as bonded within 1.22 times the sum of their covalent radii plus 0.1 Å, and hollows of different stacking aren't told apart. Wavenumbers are with the slab held still, so by the reduced mass the stretch of a bond to one of its atoms is too low, by up to about half where that atom is much the lighter.", "search": "The learned potential PET-MAD relaxed 112 starts, which were made by docking it at random sites. It then tried 64 changes to the lowest. Another learned potential relaxed 144 more starts. DFT relaxed 5 of the proposed structures.", "known_errors": ["Against 9 binding energies of H, O and small molecules on Ru, Rh and Ir, derived from measurements, the mean absolute error was 0.33 eV (29% of the mean size) in rev-vdW-DF2, 0.49 (43%) in r²SCAN+rVV10, 0.33 (29%) in optB88-vdW and 0.29 (25%) in RPBE. In rev-vdW-DF2, all of them were too strong. RPBE's error is mostly that of NH₃ and two alkanes, which it binds too weakly or not at all. In rev-vdW-DF2, 7 differences between them of over 0.2 eV (0.61 on average) were 25% off, and 100% had the right sign. So rev-vdW-DF2 missed our pass mark (0.2 eV and 25%, with differences under 50% off and 85% right in sign). Trends between faces are barely tested. No measured case had a halogen, a precursor or a large ligand, or was on Mo or a compound.", "In all 26 whole reactions that were checked against tabulated enthalpies (of metal halides, carbonyls and RuO₄), all four methods put the way from the gaseous precursor to the film too far uphill, by a mean 1.6 to 1.9 eV a molecule (47% to 57% of the mean size). Their spread doesn't show this error, and how it's shared among the steps is unknown.", "A random 75 early fragments were searched again, about three times as hard and from another seed. In rev-vdW-DF2 that found a state over 0.1 eV lower (3% of a mean formation energy) in 6 of them, by at most 0.8 eV. The larger ones among them had had about 50 to 65 starts on PET-MAD, where later ones have 112."], "first_starts_that_became_something_else_on_PET-MAD": {"AlHBr* + Br*": 60, "AlBr* + Br* + H*": 15, "Al* + 2 Br* + H*": 15, "AlH* + 2 Br*": 7, "others": 2}, "adsorption_energy_eV": {"reaction": "AlHBr2(g) → AlHBr2*", "rev-vdW-DF2": -2.99, "r²SCAN+rVV10": -3.37, "optB88-vdW": -2.9, "RPBE": -2.03, "range": "1.34 eV, 47% of their mean size (0.47 eV without RPBE)", "signs": "agree"}, "formation_energy_eV": {"reaction": "Al(solid) + 2 HBr(g) → AlHBr2* + 0.5 H2(g)", "rev-vdW-DF2": -4.64, "r²SCAN+rVV10": -5.04, "optB88-vdW": -4.78, "RPBE": -3.65, "range": "1.39 eV, 31% of their mean size (0.40 eV without RPBE)", "signs": "agree"}, "desorption": {"about": "Whole, by detailed balance with an ideal gas, assuming that every collision sticks with no barrier, on 15 sites a nm². It may react sooner. The adsorbate's atoms vibrate harmonically on a rigid slab, with imaginary modes and those under 50 cm⁻¹ raised to that, which understates the entropy of what is loosely bound.", "°C": [200, 300, 400], "rev-vdW-DF2_zero_point_change_on_adsorbing_eV": 0.03, "free_energy_of_adsorption_at_10_Pa_eV": {"rev-vdW-DF2": [-1.66, -1.4, -1.14], "r²SCAN+rVV10": [-2.05, -1.78, -1.52], "optB88-vdW": [-1.58, -1.31, -1.05], "RPBE": [-0.7, -0.44, -0.18]}, "log10_rate_constant_per_s": {"rev-vdW-DF2": [-14.0, -8.6, -4.9], "r²SCAN+rVV10": [-18.0, -12.0, -7.7], "optB88-vdW": [-13.0, -7.8, -4.2], "RPBE": [-3.7, -0.1, 2.4], "range": [14.3, 11.9, 10.1], "range_without_RPBE": [5.0, 4.2, 3.5]}}, "in_rev-vdW-DF2": {"bonded": "Al to 4 W; Br to 1 W (×2); H to 1 W", "bonds_to_the_slab_Å": {"Al1–W(s)": [2.61, 2.67, 2.98, 2.98], "Br2–W(s)": [2.9], "Br3–W(s)": [2.9], "H4–W(s)": [1.83]}, "own_bonds_Å": {"Al1–Br2": 2.4, "Al1–Br3": 2.4, "Al1–H4": 1.78}, "bader_charge_e": -0.17, "bader_charges_e": {"Al1": 1.79, "Br2": -0.69, "Br3": -0.69, "H4": -0.59}, "work_function_eV": {"clean": 5.02, "with_it": 4.94}, "d_band_centre_of_the_bonded_atoms_when_clean_eV": 0.0, "largest_move_of_a_slab_atom_Å": 0.1, "wavenumbers_cm-1": "33 47 53 66 75 146 190 325 353 465 1140 1510", "poses_and_their_eV_above_it_on_the_structures_mesh": [["Al to 4 W; Br to 1 W (×2); H to 1 W", 0.0], ["Al to 3 W; Br to 1 W (×2); H to 1 W", 0.04], ["Al to 3 W; Br to 1 W (×2); H to 1 W", 0.09]], "structure_Å": "Al1 0.00 0.00 2.03; Br2 1.85 -1.18 2.99; Br3 -1.73 1.35 3.00; H4 -1.02 -1.44 1.83; W(s) -0.94 -1.33 0.00; W(s) -1.82 1.35 0.10; W(s) 1.88 -1.26 0.10; W(s) 0.98 1.38 -0.04"}, "doubts": ["Some of these results are doubtful; see the notes after them."], "notes_on_the_results": {"doubts": ["In DFT 1 of its 5 starts didn't stay whole, and the lowest of those became AlHBr* + Br*, so this minimum may be a high and short-lived one, whose energy is no guide to how strongly the face binds it."]}, "run_times": ["a search for a fragment's poses with the learned potential PET-MAD (68 atoms): 287 s on 16 vCPUs (AMD EPYC).", "relaxations with a learned potential, and not DFT (68 atoms): 19 s on one shared H100.", "rev-vdW-DF2 relaxation of a slab, 6 runs (64 to 68 atoms): 78 to 601 s each on 16 vCPUs (AMD EPYC, Intel Xeon).", "rev-vdW-DF2 single point on a slab, with a search for lower electronic states, 4 runs (64 to 68 atoms): 122 to 564 s each on 16 vCPUs (AMD EPYC, Intel Xeon).", "r²SCAN+rVV10 single point on a slab, with a search for lower electronic states, 2 runs (64 to 68 atoms): 151 to 443 s each on 16 vCPUs (AMD EPYC, Intel Xeon).", "optB88-vdW single point on a slab, with a search for lower electronic states, 2 runs (64 to 68 atoms): 45 to 72 s each on 16 vCPUs (AMD EPYC).", "RPBE single point on a slab, with a search for lower electronic states, 2 runs (64 to 68 atoms): 29 to 99 s each on 16 vCPUs (AMD EPYC, Intel Xeon).", "rev-vdW-DF2 force constants of an adsorbate by finite differences in the DFT code (68 atoms): 1,027 s on 16 vCPUs (Intel Xeon)."]}